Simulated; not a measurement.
{"formula": "BaTe3O8", "space_group": "C2/c", "property": "Seebeck coefficient against doping and temperature", "of": {"carriers": "holes"}, "method": {"name": "Boltzmann equation at a constant relaxation time, on r²SCAN's bands with spin–orbit coupling", "program": "The DFT code and BoltzTraP2 26.3.1", "known_error": "In our only tests with gaps over 1 eV in r²SCAN, on three oxides and TiCoSb, whose gaps reach 2.2 eV, it fell short of all 14 measured coefficients, typically by a third. Our checks add no k-points between the lines that a note describes, so a value can occasionally be off by several times what they show, above all where many bands cross near an edge, as in a supercell."}, "notes": ["Each mass is that of one parabolic band with as many holes and the same conductivity or Seebeck coefficient.", "The values without an axis are for grains of all orientations side by side. In so low a symmetry the axes are the conductivity's principal ones, which are found anew at each doping and temperature.", "While one sign of carrier conducts, the coefficient depends on how the relaxation time changes with energy, and not on its length. The second set of values has scattering in proportion to the density of states, which in doped crystals missed measurements by more, nearly always falling short, and sometimes had the wrong sign.", "Doping only moves the Fermi level in the static crystal's bands, which is crude at 10²¹ per cm³. Phonon drag and polarons are left out, and whether the crystal can be so doped or so heated isn't calculated.", "The remaining notes are on the crystal's structure and ground state.", "The gap in r²SCAN is typically 20 to 30% too narrow, by our tests."], "caution": "Some of these results are doubtful; see the notes after them.", "values": {"net_doping_per_cm3": [1e+18, 1e+19, 1e+20, 1e+21], "seebeck_coefficient_microvolt_per_K": {"300 K": [675, 477, 282, 110], "600 K": [750, 552, 354, 160], "900 K": [792, 593, 395, 199]}, "seebeck_coefficient_with_scattering_by_density_of_states_microvolt_per_K": {"300 K": [617, 419, 226, 69], "600 K": [705, 507, 310, 122], "900 K": [753, 554, 356, 162]}, "seebeck_coefficient_by_axis_microvolt_per_K": {"best conducting": {"300 K": [674, 476, 281, 108], "600 K": [744, 546, 348, 152], "900 K": [780, 582, 384, 186]}, "second": {"300 K": [679, 481, 286, 105], "600 K": [745, 546, 348, 196], "900 K": [831, 633, 435, 243]}, "third": {"300 K": [675, 477, 283, 122], "600 K": [777, 578, 382, 151], "900 K": [782, 584, 386, 189]}}, "conductivity_over_relaxation_time_1e18_per_ohm_m_s": {"300 K": [0.009, 0.09, 0.88, 7.3], "600 K": [0.0063, 0.063, 0.62, 5.4], "900 K": [0.0045, 0.045, 0.45, 4.0]}, "conductivity_over_relaxation_time_by_axis_1e18_per_ohm_m_s": {"best conducting": {"300 K": [0.018, 0.18, 1.7, 14], "600 K": [0.012, 0.12, 1.2, 10], "900 K": [0.0083, 0.083, 0.82, 7.2]}, "second": {"300 K": [0.005, 0.05, 0.49, 4.2], "600 K": [0.0035, 0.035, 0.34, 3.1], "900 K": [0.0029, 0.029, 0.29, 2.7]}, "third": {"300 K": [0.0044, 0.044, 0.43, 3.5], "600 K": [0.0034, 0.034, 0.34, 3.0], "900 K": [0.0024, 0.024, 0.24, 2.1]}}, "fermi_level_below_the_valence_band_top_eV": {"300 K": [-0.14, -0.08, -0.02, 0.07], "600 K": [-0.35, -0.23, -0.11, 0.03], "900 K": [-0.57, -0.39, -0.21, -0.02]}, "conductivity_mass_in_electron_masses": {"300 K": [3.1, 3.1, 3.2, 3.8], "600 K": [4.5, 4.5, 4.5, 5.2], "900 K": [6.2, 6.2, 6.3, 7.0]}, "seebeck_mass_in_electron_masses": {"300 K": [4.1, 4.1, 4.1, 4.0], "600 K": [3.6, 3.6, 3.6, 3.4], "900 K": [3.4, 3.4, 3.3, 3.2]}, "highest_power_factor_over_relaxation_time_1e10_W_per_m_K2_s": {"300 K": 10, "600 K": 14, "900 K": 16}, "doping_at_that_power_factor_per_cm3": {"300 K": 5e+20, "600 K": 7e+20, "900 K": 1e+21}, "seebeck_coefficient_at_that_power_factor_microvolt_per_K": {"300 K": 158, "600 K": 185, "900 K": 199}, "gap_of_these_bands_eV": 3.21}, "structure": {"cell": {"a": 13.281, "b": 6.338, "c": 10.014, "beta": 115.09}, "sites": [["Ba", "4e", 0, 0.4436, 0.25], ["Te", "4a", 0, 0, 0], ["Te", "8f", 0.2076, 0.0958, 0.8578], ["O", "8f", 0.0853, 0.1919, 0.6641], ["O", "8f", 0.0863, 0.2267, 0.1018], ["O", "8f", 0.1039, 0.0648, 0.406], ["O", "8f", 0.1943, 0.3813, 0.907]], "relaxed_in": "r²SCAN", "starting_structure": "a guess, made by putting other elements into another crystal's structure, and relaxing or resizing it with learned potentials"}, "ground_state": {"method": "r²SCAN", "program": "dft", "energy_above_hull_meV_per_atom": 17, "magnetic_order": "none"}, "notes_on_the_results": {"notes": ["The bands have a gap of 3.21 eV, against a gap of 3.24 eV without spin–orbit coupling.", "Within 0.3 eV of their top, the valence bands have maxima at the zone-boundary point k = (1, 0, 0) (one valley) and at the zone-boundary point k = (0, 0, 0.5) (one valley, 0.20 eV lower). Here k is in the reciprocal axes of the conventional cell. Valleys with a barrier of under 15 meV between them count as one. Where two bands cross, the interpolation can make the crossing look like a valley.", "The sums count the calculated bands' states within 1.2 eV of the band edges, with BoltzTraP2's limit on the Fermi function's argument (fd._FD_XMAX) set to 60. For the second set, our script finds the mean squared velocity at each energy in bins of 0.005 meV, on up to eight randomly shifted k-meshes.", "BoltzTraP2 interpolated the bands from 2,131 k-points that symmetry leaves distinct, and misses further points near the edges by about 1 meV. The crystal's lattice planes lie up to 9.1 Å apart, so each k-point near a band edge was put on a line of 16 across the zone, at right angles to those planes. As a check, the sums were repeated with lines of half as many, and with a Fourier series that is smoother from one line to the next, each time with other random shifts. That changes the given tables of Seebeck coefficients and conductivities by 2% or less, with a coefficient's size taken as at least 86 μV/K and at most 500.", "The highest power factor is sought among the dopings of 10¹⁷ to 10²¹ per cm³ that give the coefficient the carriers' own sign, and leave the Fermi level within 0.5 eV of the gap. At 900 K it is still rising at one of those limits.", "The remaining notes are on the crystal's structure and ground state.", "Another structure of this formula, one built by analogy in space group P4_2/m, lies 7 meV per atom below the crystal."]}, "run_times": {"this_property": ["r²SCAN+SOC single point with band energies, 3 runs (24 atoms, 30 k-points): from 36 s (bands at 31 k-points) to 2.3 min (bands at 95 k-points) on 16 vCPUs (Intel Xeon), summing to 4.7 min.", "r²SCAN+SOC single point with band energies, 11 runs (24 atoms, 30 k-points): from 1.8 min to 14 min (both of those: bands at 174 k-points) on 16 vCPUs (Intel Xeon), summing to 56 min.", "BoltzTraP2, band interpolation and Boltzmann transport, 3 runs (24 atoms, 18 bands): from 17 s (1,071 irreducible k-points) to 40 s (2,131 irreducible k-points) on 4 vCPUs (AMD EPYC), summing to 96 s.", "BoltzTraP2, band interpolation and search for valleys (24 atoms, 18 bands, 221 irreducible k-points): 4 s on 4 vCPUs (AMD EPYC).", "Together these used 16 vCPU-hours."]}}